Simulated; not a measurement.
{"formula": "GeCl2", "space_group": "C2/c", "property": "refractive index and optical absorption", "method": {"name": "r²SCAN+rVV10 by independent particles, moved to HSE06's gap, without excitons, local fields, phonons or spin–orbit coupling", "program": "dft", "known_error": "In our tests on 54 crystals with direct gaps over 1.2 eV, it missed the refractive index measured below the gap by 3% on average, while Abbe numbers were about a quarter too high, and absorption near the edge was often only half the measured."}, "notes": ["Local fields would lower the index and the absorption most for light polarised perpendicular to its chains.", "The onsets share the error of HSE06's gap. In our tests on 31 oxides and halides of Zn, Cd, Ga, In, Ge, Sn or Sb, HSE06's gap was nearly always narrower than the measured one, by 0.55 eV on average.", "Coordinates of k are in the reciprocal axes of the conventional cell.", "The remaining notes are on the crystal's structure and ground state.", "The gap of a halide in r²SCAN+rVV10 is typically 25 to 35% too narrow, by our tests."], "caution": "The crystal's structure or ground state is in some doubt; see the notes after the results.", "structure": {"cell": {"a": 8.609, "b": 7.714, "c": 6.506, "beta": 133.04}, "sites": [["Ge", "4e", 0, 0.1182, 0.25], ["Cl", "8f", 0.2294, 0.0793, 0.8029]], "relaxed_in": "r²SCAN+rVV10", "starting_structure": "a calculated one from the Open Quantum Materials Database"}, "values": {"refractive_index_at_long_wavelengths": 2.1, "electronic_permittivity": 4.39, "refractive_index_at_589_nm": 2.19, "refractive_index_at_589_nm_by_polarisation": {"along b": 2.08, "nearly perpendicular to the bc plane": 2.19, "at 6° from c": 2.29}, "birefringence_at_long_wavelengths": 0.183, "birefringence_at_589_nm": 0.211, "abbe_number": 16, "onset_of_direct_absorption_at_1_per_μm_eV": 3.53, "onset_above_band_gap_eV": 0.57, "onset_of_direct_absorption_at_10_per_μm_eV": 3.95, "direct_absorption_at_589_nm_per_μm": 0, "efficiency_of_an_ideal_solar_cell_0.5_μm_thick_by_direct_absorption_percent": 1.4}, "ground_state": {"method": "r²SCAN+rVV10", "program": "dft", "energy_above_hull_meV_per_atom": 46, "magnetic_order": "none"}, "notes_on_the_results": {"notes": ["Every transition is moved up by 0.54 eV, which makes the least direct gap 2.96 eV, as in HSE06. That is also its band gap.", "The transition across r²SCAN+rVV10's least direct gap, at the zone-boundary point k = (0, 1, 0), is forbidden or nearly so: its Kane energy 2|p|²/m is under 0.01 eV. The first transition at that point whose mean Kane energy is 1 eV or more lies 0.56 eV higher.", "Direct absorption that is under 1 per μm, but can still matter in a thick piece, begins at the least direct gap of 2.96 eV.", "Some polarisation reaches 1 per μm at 3.51 eV, and at 3.65 eV all of them do, a spread of 0.14 eV. The first polarisation lies nearly perpendicular to the bc plane and the last at 16° from c, 69° apart.", "Up to 10 eV, the mean ε₂, smoothed by 0.1 eV, has peaks of 6.8 at 5.6 eV and 5.9 at 6.3 eV.", "Sunlight (AM1.5G) offers 2.1 mA/cm² above the band gap of 2.96 eV, of which a film 500 nm thick on a mirror, with no reflection at its front, absorbs 0.6. With only the radiative loss of a perfect absorber with that gap, a film's efficiency would be 1.4%.", "The remaining notes are on the crystal's structure and ground state.", "The crystal's relaxation moved far from the starting structure.", "Another structure of this formula, one from our own calculations in space group Pnma, lies 18 meV per atom below the crystal."]}, "run_times": {"this_property": ["HSE06 single point with band energies (6 atoms, 60 k-points, bands at 2 k-points): 6 s on 16 vCPUs (AMD EPYC).", "r²SCAN+rVV10 single point with independent-particle optics (6 atoms, 5×5×5 k-mesh, 58 bands, k·p interpolation between the k-points): 23 s on 4 vCPUs (Intel Xeon).", "r²SCAN+rVV10 single point with independent-particle optics (6 atoms, 5×5×5 k-mesh, 1 k-point for the optics, 12 empty bands): 13 s on 4 vCPUs (Intel Xeon).", "Together these used 4.0 vCPU-minutes."]}}